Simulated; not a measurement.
{"formula": "CuMnRhO6", "space_group": "C2/c", "property": "magnetic ordering temperature, exchange couplings and magnons", "method": {"name": "r²SCAN linear response, with a classical Monte Carlo", "program": "The DFT code and UppASD 6.0.2"}, "notes": ["The spins are turned slightly, with all the electrons free to relax, and the energy is mapped on E = −Σ J e·e over pairs of unit vectors, so a positive J favours parallel spins.", "The response leaves out the U with which the crystal was relaxed.", "The Curie–Weiss temperature is much rougher than an ordering temperature, and can have the wrong sign where couplings compete.", "A coupling's neighbours are the number of such pairs that an atom of its first site has, on average.", "An element's sites are numbered as they come in the structure.", "The remaining notes are on the crystal's structure and ground state.", "r²SCAN+U can choose the wrong magnetic order, or give one to a crystal that really has none.", "Where Cu is beyond divalent, the gap and the moments can be false: r²SCAN with a U gave both to LaCuO₃, whose films are paramagnetic metals (Wang et al., arXiv:2504.07369, 2025).", "With a U, an order of the d orbitals can distort a crystal far more than it really does."], "caution": "The crystal's structure or ground state is in some doubt; see the notes after the results.", "structure": {"cell": {"a": 5.051, "b": 8.37, "c": 8.664, "beta": 94.59}, "sites": [["Cu", "4a", 0, 0, 0], ["Mn", "4e", 0, 0.329, 0.25], ["Rh", "4e", 0, 0.666, 0.25], ["O", "8f", 0.125, 0.4953, 0.1316], ["O", "8f", 0.1554, 0.173, 0.1293], ["O", "8f", 0.1688, 0.1743, 0.6311]], "relaxed_in": "r²SCAN+U (U = 3 eV on Cu and 1.7 eV on Mn)", "starting_structure": "a calculated one from the Alexandria database"}, "values": {"neel_temperature_K": null, "mean_field_temperature_K": 260, "curie_weiss_temperature_K": -245, "model_keeps_the_order": true, "magnon_bandwidth_meV": null, "mean_spins_with_what_they_induce_μB": {"Cu": 1.06, "Mn": 2.76, "Rh": 2.14}, "chief_couplings": [{"pair": "Mn–Rh", "distance_Å": 2.82, "neighbours": 1, "spins": "opposed", "J_meV": -12.8}, {"pair": "Mn–Rh", "distance_Å": 2.87, "neighbours": 2, "spins": "parallel", "J_meV": -5.2}, {"pair": "Mn–Rh", "distance_Å": 4.33, "neighbours": 2, "spins": "opposed", "J_meV": -5.4}, {"pair": "Cu–Rh", "distance_Å": 3.48, "neighbours": 2, "spins": "parallel", "J_meV": -1.4}, {"pair": "Cu–Rh", "distance_Å": 3.54, "neighbours": 2, "spins": "opposed", "J_meV": -11.3}, {"pair": "Cu–Rh", "distance_Å": 3.73, "neighbours": 2, "spins": "parallel", "J_meV": 12.9}, {"pair": "Cu–Mn", "distance_Å": 3.5, "neighbours": 2, "spins": "opposed", "J_meV": -8.1}, {"pair": "Cu–Mn", "distance_Å": 3.5, "neighbours": 2, "spins": "parallel", "J_meV": -5.6}, {"pair": "Rh–Rh", "distance_Å": 4.89, "neighbours": 4, "spins": "opposed", "J_meV": -7.7}]}, "ground_state": {"method": "r²SCAN+U", "program": "dft", "energy_above_hull_meV_per_atom": 145, "magnetic_order": "antiferromagnetic"}, "notes_on_the_results": {"notes": ["In this calculation it is an insulator, with a gap of 0.15 eV. That is judged on a k-mesh, between whose points so narrow a gap may close. The moments on O2 (0.23 μB), O3 (0.12 μB) and O1 (0.32 μB) count as induced, and not as spins. Induced moments are by Hirshfeld's partitioning.", "All of one atom's couplings add up to: Cu +62.5, Mn +28.6, Rh +80.9 meV. In such a sum each counts as positive where it favours this order. The model fades them out between 7 and 14 Å, and each sum is of the faded ones, though the chief couplings are given whole. Couplings that aren't listed change these sums markedly. In the model, parallel spins lie 62 meV per spin above this order, with the structure held.", "This order isn't quite stable in the model, but cooling it in UppASD finds nothing that is lower by a thousandth of its energy. But the DFT code, with all the couplings that its k-mesh gives and none faded out, warned that the order is unstable. So it is doubtful that the order holds, though the model keeps it.", "In a classical Monte Carlo (UppASD) it orders at 139 K, against 260 K in mean field. In one direction the order has next to no stiffness, so the Monte Carlo's figure depends much on the shape of the sample that was simulated, and isn't given as a value.", "Since this order isn't stable in the model, it has no magnons.", "The response is on a k-mesh of 84 points, with a smearing of 0.05 eV. The DFT code warned that this smearing is too wide for a gap on that mesh, so the couplings may be far from those at 0 K.", "With the same couplings, quantum spins that all had one S would have mean-field and Curie–Weiss temperatures (S + 1)/S times as large as these classical ones. But the model's moments differ in size, and if the real spins do too, no such factor holds.", "For Cr, Mn, Fe and Ni, r²SCAN's couplings are usually too strong (judging by Alaei et al., arXiv:2504.15764). Classical spins order too low, which partly hides that in the temperature.", "On Cu, r²SCAN's magnons are probably too high, as Sr₂CuO₂Cl₂'s are by nearly half.", "The remaining notes are on the crystal's structure and ground state.", "The crystal's relaxation began in space group P-31c with 18 atoms in the primitive cell, and didn't keep that symmetry.", "The crystal has moments on Rh, which has no U, and in our tests on such compounds so narrow a gap in r²SCAN+U was typically a seventh of HSE06's.", "The ground state leaves out spin–orbit coupling, which is strong on Rh, and can change or remove the moments, and with them the order and any gap."]}, "run_times": {"this_property": ["r²SCAN single point (36 atoms, 54 k-points, spin-polarised, light settings): 39 s on 16 vCPUs (AMD EPYC).", "r²SCAN single point with exchange couplings (36 atoms, 84 k-points, spin-polarised): 18 min on 16 vCPUs (Intel Xeon).", "UppASD, classical Heisenberg Monte Carlo temperature scan with the model's ground state (12 spins and 2,292 couplings per cell, supercells of some thousands of spins): 3.9 min on 2 vCPUs (AMD EPYC).", "Together these used 5.1 vCPU-hours."]}}